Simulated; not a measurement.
{"formula": "NpP", "space_group": "Fm-3m", "property": "surface energy and work function", "of": {"face": "(1 1 1)", "termination": "half a plane of P, with Np at 1.66 Å beneath it as cut"}, "method": {"name": "r²SCAN on a slab", "program": "dft", "known_error": "In our r²SCAN tests on four faces of Fe and Ni, work functions were 0.25 to 1.0 eV too low, and Fe's mean surface energy matched measurement; other magnets' are untested."}, "notes": ["The slab was started in the crystal's magnetic order, and no other was tried at the face.", "Its f electrons can settle in other orbitals than the crystal's, which isn't checked directly. In our tests that moved a metal's surface energy by about 0.1 J/m², and made an oxide's far too high.", "The surface stress is rough: in our test on one face of a metal, it went from 0.8 to 1.9 N/m with the mesh and the thickness.", "The moments are sizes, for each element's outermost atoms, however deep those lie. Each is within a sphere whose radius is about 0.4 of its atom's shortest bond, so a change in that bond at the face changes the value by that alone.", "The cut leaves half of one plane on each side, and a face that ends in a whole plane can have very different values.", "The cut breaks 20.9 Np–P (2.86 to 2.89 Å) bonds per nm², for the two new faces together.", "The slab is bare and stoichiometric. A learned potential (PET-OMat) chose its cut and starting positions, from which r²SCAN relaxed it. A reconstruction may have been missed, and no other thickness was tried.", "The values leave out spin–orbit coupling.", "The remaining notes are on the crystal's structure and ground state.", "A partly filled 5f shell has several states in r²SCAN, and a calculation can end in one that is up to 0.1 eV per atom above the lowest, with another gap and another ranking of the magnetic orders. In our tests, r²SCAN's volumes for metals with moments on uranium, plutonium or americium ran from 6% too small to 15% too large.", "The ground state's moments on neptunium are the spins alone, without the orbital moments that spin–orbit coupling brings. The real moments on neptunium, and their order, may be quite different, and in many such metals they vanish.", "DFT can miss strong correlation in the 5f bands of neptunium, so the real states at the Fermi level may be quite different.", "r²SCAN can give a metal moments that are too large, or that the real one lacks, and can choose the wrong order."], "caution": "The crystal's structure or ground state is in some doubt; see the notes after the results.", "structure": {"cell": {"a": 5.76}, "sites": [["Np", "4a", 0, 0, 0], ["P", "4b", 0.5, 0.5, 0.5]], "relaxed_in": "r²SCAN", "starting_structure": "a calculated one from the Materials Project", "slab": {"atoms": 32, "thickness_A": 13.3, "surface_cell": {"a": 7.02, "b": 8.18, "gamma": 90.0}}}, "values": {"surface_energy_J_per_m2": 1.49, "work_function_eV": 4.71, "tensile_surface_stress_averaged_over_directions_N_per_m": -0.5, "outer_atoms_move_out_from_slab_middle_A": {"P": -0.3}, "moment_within_spheres_of_topmost_atoms_μB": {"Np": 3.46}, "their_moment_within_spheres_in_the_crystal_μB": {"Np": 3.52}}, "ground_state": {"method": "r²SCAN", "program": "dft", "energy_above_hull_meV_per_atom": 0, "magnetic_order": "ferromagnetic", "kind_of_order_is_decided_in_this_method": false}, "notes_on_the_results": {"notes": ["The remaining notes are on the crystal's structure and ground state.", "A distortion to a lower symmetry strains the crystal by up to 0.9%, which is averaged out in the structure that is given.", "Spin–orbit coupling takes the ground state's density of states at the Fermi level from 0.35 to 0.52 per eV per atom. So large a change may come from a sharp peak, and is then unreliable."]}, "run_times": {"this_property": ["The learned potential PET-OMat, first guess at the structure, which DFT may not use (8 atoms): 10 s on 4 vCPUs (AMD EPYC).", "The learned potential PET-OMat, screening and relaxations of candidate slabs, 3 runs (at most 96 atoms): from 32 s (1 face) to 66 s (7 faces) on 16 vCPUs (AMD EPYC), summing to 2.3 min.", "r²SCAN relaxation in a fixed cell, 3 runs (spin-polarised, cell with vacuum): from 2.0 min (16 atoms, 49 k-points, 3 steps) to 47 min (32 atoms, 30 k-points, 6 steps) on 16 vCPUs (AMD EPYC), summing to 56 min.", "r²SCAN single point, 5 runs (spin-polarised): from 94 s (16 atoms, 100 k-points, cell with vacuum) to 4.0 min (24 atoms, 64 k-points, cell with vacuum) on 16 vCPUs (AMD EPYC), summing to 15 min.", "r²SCAN single point (32 atoms, 56 k-points, spin-polarised, cell with vacuum): 68 min on 32 vCPUs (Intel Xeon).", "r²SCAN single point, with its SCF unconverged (32 atoms, 56 k-points, spin-polarised, cell with vacuum): 21 min on 16 vCPUs (AMD EPYC).", "Together these used 61 vCPU-hours.", "These runs were for 3 cuts of its faces together."]}}